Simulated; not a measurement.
{"material": "amorphous Al₀.₆Hf₀.₄O₁.₄₆N₀.₁₆ on GaN", "family": "amorphous insulators on GaN and silicon carbide", "design": {"channel": "GaN", "host": "Al", "guest": "Hf", "share": 0.4, "nitrogen": 0.1}, "what": "one periodic stack of amorphous Al₀.₆Hf₀.₄O₁.₄₆N₀.₁₆ and GaN(0001), with two interfaces", "formula": "Al27Ga120Hf18H18N127O75", "method": "Quenched from the melt with the learned potential PET-MAD, and partly relaxed in r²SCAN with the channel's inner planes held. The barriers use this stack's line-up, HSE06 edges for the channel, and dielectric-dependent PBE0 edges for the vibrating glass. The channel is two mirrored halves, whose backs are capped with hydrogen and face each other across a gap.", "check_against_measurements": {"summary": "Barriers for holes were compared with 18 photoemission values from three groups, mostly of simple oxides on GaN. A change of insulator within one group's values was 0.63 eV off, against 1.03 eV for predicting no change, but among the metal oxides alone it was hardly better than predicting no change. Barriers for electrons failed the same check (1.6 eV off, no better than no change), and oxynitrides, the interface's own dipole and the other properties are unchecked.", "properties": {"barrier for holes": {"bar": "missed, with an error in a change of 0.63 eV, where 0.5 was allowed and predicting no change gives 1.03", "least_change_taken_as_resolved": "0.65 eV"}}, "failed": {"barrier for electrons": "an error in a change of 1.63 eV, against a bar of 0.50 and 1.60 for predicting no change"}}, "known_limit": "Against 12 measured cases on GaN and SiC, ten of this method's conduction edges were within about 0.8 eV, as often high as low. MgO's was about 3 eV too low, and that of an oxide of Al and Ti 1.5 eV too high. So a change in the barrier for electrons between insulators was no better than predicting none.", "caveats": ["By our own rule, a cell is partly crystallised if its cations' strongest Bragg peak is over half a perfect crystal's. Glassy ones have 0.15 to 0.4 of it, and some lie between.", "The hybrid's gaps of these glasses can miss those of real films by about 2 eV either way. Silica's is 9.9 eV against a measured 8.9 (Afanas'ev and Stesmans, 2000), and MgO's barriers on GaN are 2.3 eV for holes and 0.1 for electrons, against a measured 1.2 and 2.8 (Supardan and colleagues, 2019)."], "against_photoemission": "This very pair wasn't compared. In the check's Al₂O₃ on GaN, the insulator's conduction edge over the channel's valence edge is 0.13 eV above the median of 3 series of measurements (whose values span 0.8 eV), and the barrier for holes is within 0.1 eV of the median of 2 series of measurements (whose values span 0.8 eV). In the check's Al₀.₆₄Ti₀.₃₆O₁.₆₈ on GaN, the insulator's conduction edge over the channel's valence edge is 1.55 eV above one group's measured value, and the barrier for holes is 0.66 eV above one group's measured value. Nitrogen moves the valence edge, and this design may miss by another amount.", "quench_ps": 13.8, "partly_crystallised": false, "strongest_bragg_peak_of_the_cations": 0.201, "barriers_ev": {"electrons": 2.162, "holes": 0.802}, "r2scan_gap_at_one_k_point_ev": 2.076, "largest_force_left_ev_angstrom": 0.081, "structure_from_learned_potential": {"lattice_angstrom": [[9.567, 5.524, 0.0], [-9.567, 5.524, 0.0], [0.0, 0.0, 45.857]], "sites_fractional": [["Ga", 0.0022, 0.5007, 0.6109], ["Ga", 0.1702, 0.8413, 0.6101], ["Ga", 0.0042, 0.0052, 0.6087], ["Ga", 0.1688, 0.338, 0.6109], ["Ga", 0.3387, 0.6724, 0.6111], ["Ga", 0.3508, 0.1762, 0.6112], ["Ga", 0.5037, 0.5056, 0.6111], ["Ga", 0.6753, 0.8435, 0.6131], ["Ga", 0.4996, 0.9997, 0.6155], ["Ga", 0.6711, 0.3442, 0.6126], ["Ga", 0.8401, 0.667, 0.6141], ["Ga", 0.8367, 0.1708, 0.6103], ["N", 0.1703, 0.6715, 0.5986], ["N", 0.3391, 0.0043, 0.5976], ["N", 0.1775, 0.1733, 0.5991], ["N", 0.3369, 0.5049, 0.5977], ["N", 0.5061, 0.8381, 0.5985], ["N", 0.5084, 0.3453, 0.5961], ["N", 0.6742, 0.6734, 0.6005], ["N", 0.8374, 0.0053, 0.5964], ["N", 0.6662, 0.1706, 0.6004], ["N", 0.8398, 0.5057, 0.5971], ["N", 0.0013, 0.8352, 0.5973], ["N", 0.0035, 0.3358, 0.5964], ["Ga", 0.1668, 0.6669, 0.5553], ["Ga", 0.3349, 0.0008, 0.5552], ["Ga", 0.1689, 0.168, 0.5553], ["Ga", 0.334, 0.5006, 0.555], ["Ga", 0.5013, 0.8347, 0.5558], ["Ga", 0.5014, 0.3351, 0.5545], ["Ga", 0.6684, 0.6679, 0.5562], ["Ga", 0.8331, 0.0003, 0.5545], ["Ga", 0.6657, 0.167, 0.5564], ["Ga", 0.8338, 0.5008, 0.5551], ["Ga", 0.9994, 0.8323, 0.5549], ["Ga", 0.0003, 0.3335, 0.5545], ["N", 0.0, 0.5, 0.5413], ["N", 0.1667, 0.8333, 0.5413], ["N", 0.0, 0.0, 0.5413], ["N", 0.1667, 0.3333, 0.5413], ["N", 0.3333, 0.6667, 0.5413], ["N", 0.3333, 0.1667, 0.5413], ["N", 0.5, 0.5, 0.5413], ["N", 0.6667, 0.8333, 0.5413], ["N", 0.5, 0.0, 0.5413], ["N", 0.6667, 0.3333, 0.5413], ["N", 0.8333, 0.6667, 0.5413], ["N", 0.8333, 0.1667, 0.5413], ["Ga", 0.0, 0.5, 0.4986], ["Ga", 0.1667, 0.8333, 0.4986], ["Ga", 0.0, 0.0, 0.4986], ["Ga", 0.1667, 0.3333, 0.4986], ["Ga", 0.3333, 0.6667, 0.4986], ["Ga", 0.3333, 0.1667, 0.4986], ["Ga", 0.5, 0.5, 0.4986], ["Ga", 0.6667, 0.8333, 0.4986], ["Ga", 0.5, 0.0, 0.4986], ["Ga", 0.6667, 0.3333, 0.4986], ["Ga", 0.8333, 0.6667, 0.4986], ["Ga", 0.8333, 0.1667, 0.4986], ["N", 0.1667, 0.6667, 0.4846], ["N", 0.3333, 1.0, 0.4846], ["N", 0.1667, 0.1667, 0.4846], ["N", 0.3333, 0.5, 0.4846], ["N", 0.5, 0.8333, 0.4846], ["N", 0.5, 0.3333, 0.4846], ["N", 0.6667, 0.6667, 0.4846], ["N", 0.8333, 1.0, 0.4846], ["N", 0.6667, 0.1667, 0.4846], ["N", 0.8333, 0.5, 0.4846], ["N", 0.0, 0.8333, 0.4846], ["N", 1.0, 0.3333, 0.4846], ["Ga", 0.1667, 0.6667, 0.4419], ["Ga", 0.3333, 1.0, 0.4419], ["Ga", 0.1667, 0.1667, 0.4419], ["Ga", 0.3333, 0.5, 0.4419], ["Ga", 0.5, 0.8333, 0.4419], ["Ga", 0.5, 0.3333, 0.4419], ["Ga", 0.6667, 0.6667, 0.4419], ["Ga", 0.8333, 1.0, 0.4419], ["Ga", 0.6667, 0.1667, 0.4419], ["Ga", 0.8333, 0.5, 0.4419], ["Ga", 0.0, 0.8333, 0.4419], ["Ga", 1.0, 0.3333, 0.4419], ["N", 0.0, 0.5, 0.428], ["N", 0.1667, 0.8333, 0.428], ["N", 0.0, 0.0, 0.428], ["N", 0.1667, 0.3333, 0.428], ["N", 0.3333, 0.6667, 0.428], ["N", 0.3333, 0.1667, 0.428], ["N", 0.5, 0.5, 0.428], ["N", 0.6667, 0.8333, 0.428], ["N", 0.5, 0.0, 0.428], ["N", 0.6667, 0.3333, 0.428], ["N", 0.8333, 0.6667, 0.428], ["N", 0.8333, 0.1667, 0.428], ["Ga", 0.0, 0.5, 0.3853], ["Ga", 0.1667, 0.8333, 0.3853], ["Ga", 0.0, 0.0, 0.3853], ["Ga", 0.1667, 0.3333, 0.3853], ["Ga", 0.3333, 0.6667, 0.3853], ["Ga", 0.3333, 0.1667, 0.3853], ["Ga", 0.5, 0.5, 0.3853], ["Ga", 0.6667, 0.8333, 0.3853], ["Ga", 0.5, 0.0, 0.3853], ["Ga", 0.6667, 0.3333, 0.3853], ["Ga", 0.8333, 0.6667, 0.3853], ["Ga", 0.8333, 0.1667, 0.3853], ["N", 0.1667, 0.6667, 0.3713], ["N", 0.3333, 1.0, 0.3713], ["N", 0.1667, 0.1667, 0.3713], ["N", 0.3333, 0.5, 0.3713], ["N", 0.5, 0.8333, 0.3713], ["N", 0.5, 0.3333, 0.3713], ["N", 0.6667, 0.6667, 0.3713], ["N", 0.8333, 1.0, 0.3713], ["N", 0.6667, 0.1667, 0.3713], ["N", 0.8333, 0.5, 0.3713], ["N", 0.0, 0.8333, 0.3713], ["N", 1.0, 0.3333, 0.3713], ["H", 0.3333, 1.0, 0.3491], ["H", 0.1667, 0.1667, 0.3491], ["H", 0.3333, 0.5, 0.3491], ["H", 0.5, 0.8333, 0.3491], ["H", 0.6667, 0.6667, 0.3491], ["H", 0.6667, 0.1667, 0.3491], ["H", 0.8333, 0.5, 0.3491], ["H", 0.0, 0.8333, 0.3491], ["H", 1.0, 0.3333, 0.3491], ["Ga", 0.9986, 0.4998, 0.9983], ["Ga", 0.1645, 0.8342, 0.9997], ["Ga", 0.9979, 0.9994, 0.0029], ["Ga", 0.1648, 0.3374, 0.001], ["Ga", 0.3326, 0.6707, 0.0009], ["Ga", 0.3249, 0.1683, 0.9997], ["Ga", 0.4988, 0.5003, 0.0001], ["Ga", 0.6652, 0.8334, 0.0012], ["Ga", 0.4973, 1.0, 0.0017], ["Ga", 0.66, 0.3339, 0.9996], ["Ga", 0.8363, 0.668, 0.0003], ["Ga", 0.8295, 0.1681, 0.0004], ["N", 0.1648, 0.6673, 0.0138], ["N", 0.3296, 0.0026, 0.0132], ["N", 0.1624, 0.17, 0.015], ["N", 0.3332, 0.5039, 0.0137], ["N", 0.4989, 0.8345, 0.0147], ["N", 0.4943, 0.3328, 0.0139], ["N", 0.6674, 0.6653, 0.014], ["N", 0.83, 0.0012, 0.0145], ["N", 0.6611, 0.1684, 0.0143], ["N", 0.8307, 0.4974, 0.0128], ["N", 0.0013, 0.834, 0.0152], ["N", 0.9971, 0.3352, 0.0139], ["Ga", 0.1661, 0.6665, 0.0564], ["Ga", 0.3324, 0.0004, 0.0564], ["Ga", 0.1666, 0.1674, 0.0572], ["Ga", 0.3336, 0.5006, 0.0567], ["Ga", 0.5, 0.8333, 0.0572], ["Ga", 0.4994, 0.3333, 0.0565], ["Ga", 0.667, 0.6661, 0.0566], ["Ga", 0.8327, 0.0004, 0.0569], ["Ga", 0.6662, 0.1674, 0.0567], ["Ga", 0.8333, 0.4993, 0.056], ["Ga", 0.0006, 0.8332, 0.0572], ["Ga", 0.9996, 0.3339, 0.0565], ["N", 0.0, 0.5, 0.0706], ["N", 0.1667, 0.8333, 0.0706], ["N", 0.0, 0.0, 0.0706], ["N", 0.1667, 0.3333, 0.0706], ["N", 0.3333, 0.6667, 0.0706], ["N", 0.3333, 0.1667, 0.0706], ["N", 0.5, 0.5, 0.0706], ["N", 0.6667, 0.8333, 0.0706], ["N", 0.5, 0.0, 0.0706], ["N", 0.6667, 0.3333, 0.0706], ["N", 0.8333, 0.6667, 0.0706], ["N", 0.8333, 0.1667, 0.0706], ["Ga", 0.0, 0.5, 0.1133], ["Ga", 0.1667, 0.8333, 0.1133], ["Ga", 0.0, 0.0, 0.1133], ["Ga", 0.1667, 0.3333, 0.1133], ["Ga", 0.3333, 0.6667, 0.1133], ["Ga", 0.3333, 0.1667, 0.1133], ["Ga", 0.5, 0.5, 0.1133], ["Ga", 0.6667, 0.8333, 0.1133], ["Ga", 0.5, 0.0, 0.1133], ["Ga", 0.6667, 0.3333, 0.1133], ["Ga", 0.8333, 0.6667, 0.1133], ["Ga", 0.8333, 0.1667, 0.1133], ["N", 0.1667, 0.6667, 0.1272], ["N", 0.3333, 1.0, 0.1272], ["N", 0.1667, 0.1667, 0.1272], ["N", 0.3333, 0.5, 0.1272], ["N", 0.5, 0.8333, 0.1272], ["N", 0.5, 0.3333, 0.1272], ["N", 0.6667, 0.6667, 0.1272], ["N", 0.8333, 1.0, 0.1272], ["N", 0.6667, 0.1667, 0.1272], ["N", 0.8333, 0.5, 0.1272], ["N", 0.0, 0.8333, 0.1272], ["N", 1.0, 0.3333, 0.1272], ["Ga", 0.1667, 0.6667, 0.1699], ["Ga", 0.3333, 1.0, 0.1699], ["Ga", 0.1667, 0.1667, 0.1699], ["Ga", 0.3333, 0.5, 0.1699], ["Ga", 0.5, 0.8333, 0.1699], ["Ga", 0.5, 0.3333, 0.1699], ["Ga", 0.6667, 0.6667, 0.1699], ["Ga", 0.8333, 1.0, 0.1699], ["Ga", 0.6667, 0.1667, 0.1699], ["Ga", 0.8333, 0.5, 0.1699], ["Ga", 0.0, 0.8333, 0.1699], ["Ga", 1.0, 0.3333, 0.1699], ["N", 0.0, 0.5, 0.1839], ["N", 0.1667, 0.8333, 0.1839], ["N", 0.0, 0.0, 0.1839], ["N", 0.1667, 0.3333, 0.1839], ["N", 0.3333, 0.6667, 0.1839], ["N", 0.3333, 0.1667, 0.1839], ["N", 0.5, 0.5, 0.1839], ["N", 0.6667, 0.8333, 0.1839], ["N", 0.5, 0.0, 0.1839], ["N", 0.6667, 0.3333, 0.1839], ["N", 0.8333, 0.6667, 0.1839], ["N", 0.8333, 0.1667, 0.1839], ["Ga", 0.0, 0.5, 0.2265], ["Ga", 0.1667, 0.8333, 0.2265], ["Ga", 0.0, 0.0, 0.2265], ["Ga", 0.1667, 0.3333, 0.2265], ["Ga", 0.3333, 0.6667, 0.2265], ["Ga", 0.3333, 0.1667, 0.2265], ["Ga", 0.5, 0.5, 0.2265], ["Ga", 0.6667, 0.8333, 0.2265], ["Ga", 0.5, 0.0, 0.2265], ["Ga", 0.6667, 0.3333, 0.2265], ["Ga", 0.8333, 0.6667, 0.2265], ["Ga", 0.8333, 0.1667, 0.2265], ["N", 0.1667, 0.6667, 0.2405], ["N", 0.3333, 1.0, 0.2405], ["N", 0.1667, 0.1667, 0.2405], ["N", 0.3333, 0.5, 0.2405], ["N", 0.5, 0.8333, 0.2405], ["N", 0.5, 0.3333, 0.2405], ["N", 0.6667, 0.6667, 0.2405], ["N", 0.8333, 1.0, 0.2405], ["N", 0.6667, 0.1667, 0.2405], ["N", 0.8333, 0.5, 0.2405], ["N", 0.0, 0.8333, 0.2405], ["N", 1.0, 0.3333, 0.2405], ["H", 0.3333, 1.0, 0.2627], ["H", 0.1667, 0.1667, 0.2627], ["H", 0.3333, 0.5, 0.2627], ["H", 0.5, 0.8333, 0.2627], ["H", 0.6667, 0.6667, 0.2627], ["H", 0.6667, 0.1667, 0.2627], ["H", 0.8333, 0.5, 0.2627], ["H", 0.0, 0.8333, 0.2627], ["H", 1.0, 0.3333, 0.2627], ["O", 0.4433, 0.7361, 0.8207], ["Al", 0.5021, 0.6548, 0.943], ["Hf", 0.2722, 0.7833, 0.6765], ["O", 0.3879, 0.6498, 0.7609], ["Al", 0.1941, 0.766, 0.8828], ["O", 0.3773, 0.4872, 0.8518], ["O", 0.892, 0.1109, 0.754], ["O", 0.611, 0.6671, 0.7224], ["O", 0.9913, 0.9875, 0.6489], ["O", 0.9811, 0.4669, 0.6504], ["O", 0.8909, 0.1377, 0.8604], ["O", 0.6539, 0.2169, 0.8076], ["O", 0.4862, 0.497, 0.9593], ["Al", 0.1649, 0.0343, 0.8485], ["Al", 0.4296, 0.5683, 0.7313], ["O", 0.9792, 0.9174, 0.8521], ["Al", 0.8804, 0.0319, 0.6692], ["O", 0.2525, 0.4674, 0.8032], ["Hf", 0.1666, 0.4981, 0.93], ["Hf", 0.7744, 0.1172, 0.7876], ["N", 0.1742, 0.2228, 0.8445], ["Hf", 0.8384, 0.8387, 0.9353], ["N", 0.9135, 0.0211, 0.9123], ["O", 0.8793, 0.6934, 0.9611], ["O", 0.6611, 0.3921, 0.7017], ["O", 0.3937, 0.2647, 0.6941], ["O", 0.4808, 0.1664, 0.9136], ["Al", 0.3031, 0.3512, 0.8187], ["O", 0.2173, 0.974, 0.817], ["N", 0.433, 0.3104, 0.8058], ["Al", 0.3886, 0.0435, 0.8847], ["Al", 0.0313, 0.2719, 0.8394], ["Al", 0.2816, 0.5774, 0.837], ["O", 0.6453, 0.69, 0.9176], ["O", 0.7039, 0.8878, 0.6526], ["Hf", 0.5875, 0.9123, 0.6857], ["N", 0.4678, 0.9596, 0.6562], ["O", 0.9418, 0.2497, 0.807], ["O", 0.5897, 0.9391, 0.7606], ["Al", 0.93, 0.7566, 0.8712], ["Al", 0.3273, 0.5011, 0.6663], ["O", 0.7373, 0.1719, 0.9035], ["Al", 0.0145, 0.8556, 0.6661], ["O", 0.0484, 0.312, 0.9102], ["O", 0.6729, 0.438, 0.7641], ["O", 0.4975, 0.4201, 0.8926], ["Al", 0.2175, 0.5682, 0.7772], ["Hf", 0.8219, 0.182, 0.7209], ["Al", 0.5338, 0.3787, 0.6695], ["O", 0.1777, 0.8209, 0.9586], ["O", 0.8913, 0.6076, 0.7261], ["O", 0.3706, 0.1702, 0.8592], ["O", 0.4144, 0.8014, 0.7094], ["Hf", 0.4253, 0.9563, 0.7424], ["N", 0.6088, 0.0926, 0.7071], ["O", 0.469, 0.0075, 0.8524], ["O", 0.3171, 0.5051, 0.7028], ["Hf", 0.4527, 0.3157, 0.9332], ["Hf", 0.6427, 0.1592, 0.9393], ["O", 0.1668, 0.8593, 0.6511], ["O", 0.9838, 0.8927, 0.7004], ["Al", 0.4666, 0.8477, 0.8523], ["O", 0.9965, 0.9935, 0.9629], ["O", 0.2008, 0.8106, 0.7545], ["O", 0.2595, 0.234, 0.9081], ["O", 0.4726, 0.4858, 0.6525], ["Hf", 0.867, 0.5121, 0.6814], ["O", 0.8022, 0.1751, 0.9617], ["Al", 0.5248, 0.4409, 0.7791], ["Hf", 0.554, 0.6189, 0.88], ["Hf", 0.4492, 0.1357, 0.8182], ["Al", 0.0704, 0.6519, 0.7346], ["O", 0.6966, 0.423, 0.65], ["O", 0.2956, 0.1879, 0.9602], ["O", 0.4615, 0.171, 0.7402], ["O", 0.906, 0.3591, 0.6972], ["O", 0.8711, 0.1712, 0.6498], ["O", 0.6559, 0.8057, 0.9615], ["Hf", 0.7592, 0.6642, 0.7449], ["Hf", 0.5726, 0.7833, 0.7868], ["O", 0.2967, 0.7113, 0.8624], ["Hf", 0.4563, 0.1089, 0.6836], ["O", 0.3507, 0.6903, 0.9586], ["O", 0.0925, 0.6543, 0.6957], ["O", 0.6217, 0.6278, 0.7819], ["O", 0.1802, 0.674, 0.8061], ["Al", 0.3379, 0.843, 0.9434], ["O", 0.3344, 0.659, 0.6525], ["O", 0.1549, 0.3472, 0.9603], ["O", 0.8882, 0.6838, 0.6548], ["O", 0.4505, 0.21, 0.6464], ["O", 0.1675, 0.3679, 0.6513], ["O", 0.6203, 0.3167, 0.9585], ["O", 0.9442, 0.7561, 0.9103], ["O", 0.4865, 0.9847, 0.9605], ["Al", 0.3296, 0.3041, 0.8728], ["O", 0.2013, 0.9337, 0.8771], ["O", 0.1232, 0.6477, 0.9131], ["O", 0.0277, 0.6777, 0.859], ["O", 0.0923, 0.4586, 0.8458], ["O", 0.3041, 0.9519, 0.7038], ["O", 0.3685, 0.5744, 0.9135], ["O", 0.0224, 0.5283, 0.9581], ["Al", 0.0258, 0.5669, 0.8306], ["O", 0.0871, 0.5246, 0.7527], ["Hf", 0.7979, 0.9275, 0.8515], ["Al", 0.8862, 0.1623, 0.8984], ["Al", 0.7699, 0.3744, 0.7873], ["Hf", 0.098, 0.1663, 0.9355], ["O", 0.1796, 0.1276, 0.7423], ["Al", 0.2257, 0.8505, 0.7932], ["Hf", 0.9876, 0.0204, 0.731], ["O", 0.8827, 0.5078, 0.8088], ["O", 0.5984, 0.8291, 0.8698], ["O", 0.3604, 0.8863, 0.9063], ["O", 0.7777, 0.9789, 0.7034], ["O", 0.4184, 0.4113, 0.7478], ["O", 0.4044, 0.9795, 0.7868], ["Al", 0.3454, 0.2423, 0.731], ["Al", 0.0163, 0.6824, 0.9401], ["N", 0.7305, 0.9364, 0.8118], ["Al", 0.0031, 0.324, 0.6692], ["Al", 0.6427, 0.303, 0.7356], ["O", 0.8827, 0.8513, 0.757], ["N", 0.7672, 0.2675, 0.7553], ["O", 0.9976, 0.183, 0.6954], ["O", 0.7485, 0.7054, 0.8628]]}, "structure_after_r2scan": {"lattice_angstrom": [[9.567, 5.524, 0.0], [-9.567, 5.524, 0.0], [0.0, 0.0, 45.857]], "sites_fractional": [["Ga", 0.0008, 0.4963, 0.6111], ["Ga", 0.1697, 0.8371, 0.6102], ["Ga", 0.0034, 0.001, 0.609], ["Ga", 0.1674, 0.334, 0.6108], ["Ga", 0.3383, 0.6683, 0.6112], ["Ga", 0.3498, 0.1713, 0.6113], ["Ga", 0.5027, 0.5012, 0.6113], ["Ga", 0.6744, 0.8396, 0.6129], ["Ga", 0.4985, 0.9953, 0.616], ["Ga", 0.6699, 0.3404, 0.6125], ["Ga", 0.8391, 0.6628, 0.6141], ["Ga", 0.8361, 0.1668, 0.6103], ["N", 0.1697, 0.6675, 0.5987], ["N", 0.3382, 0.0003, 0.5976], ["N", 0.1765, 0.1695, 0.5991], ["N", 0.3361, 0.5011, 0.5976], ["N", 0.5052, 0.8341, 0.5984], ["N", 0.5068, 0.3411, 0.5961], ["N", 0.6731, 0.6692, 0.6003], ["N", 0.8374, 0.0018, 0.5962], ["N", 0.6657, 0.1672, 0.6003], ["N", 0.839, 0.5021, 0.597], ["N", 0.0008, 0.8315, 0.5973], ["N", 0.0028, 0.3324, 0.5963], ["Ga", 0.1669, 0.6665, 0.5555], ["Ga", 0.3348, 0.0002, 0.5554], ["Ga", 0.1688, 0.1676, 0.5556], ["Ga", 0.334, 0.5004, 0.5551], ["Ga", 0.5011, 0.8344, 0.5559], ["Ga", 0.5013, 0.3347, 0.5546], ["Ga", 0.6683, 0.6675, 0.5564], ["Ga", 0.8331, 1.0, 0.5546], ["Ga", 0.6654, 0.1665, 0.5565], ["Ga", 0.8338, 0.5006, 0.5552], ["Ga", 0.9994, 0.832, 0.555], ["Ga", 0.0001, 0.3333, 0.5546], ["N", 0.0, 0.5, 0.5413], ["N", 0.1667, 0.8333, 0.5413], ["N", 0.0, 0.0, 0.5413], ["N", 0.1667, 0.3333, 0.5413], ["N", 0.3333, 0.6667, 0.5413], ["N", 0.3333, 0.1667, 0.5413], ["N", 0.5, 0.5, 0.5413], ["N", 0.6667, 0.8333, 0.5413], ["N", 0.5, 0.0, 0.5413], ["N", 0.6667, 0.3333, 0.5413], ["N", 0.8333, 0.6667, 0.5413], ["N", 0.8333, 0.1667, 0.5413], ["Ga", 0.0, 0.5, 0.4986], ["Ga", 0.1667, 0.8333, 0.4986], ["Ga", 0.0, 0.0, 0.4986], ["Ga", 0.1667, 0.3333, 0.4986], ["Ga", 0.3333, 0.6667, 0.4986], ["Ga", 0.3333, 0.1667, 0.4986], ["Ga", 0.5, 0.5, 0.4986], ["Ga", 0.6667, 0.8333, 0.4986], ["Ga", 0.5, 0.0, 0.4986], ["Ga", 0.6667, 0.3333, 0.4986], ["Ga", 0.8333, 0.6667, 0.4986], ["Ga", 0.8333, 0.1667, 0.4986], ["N", 0.1667, 0.6667, 0.4846], ["N", 0.3333, 1.0, 0.4846], ["N", 0.1667, 0.1667, 0.4846], ["N", 0.3333, 0.5, 0.4846], ["N", 0.5, 0.8333, 0.4846], ["N", 0.5, 0.3333, 0.4846], ["N", 0.6667, 0.6667, 0.4846], ["N", 0.8333, 1.0, 0.4846], ["N", 0.6667, 0.1667, 0.4846], ["N", 0.8333, 0.5, 0.4846], ["N", 0.0, 0.8333, 0.4846], ["N", 1.0, 0.3333, 0.4846], ["Ga", 0.1667, 0.6667, 0.4419], ["Ga", 0.3333, 1.0, 0.4419], ["Ga", 0.1667, 0.1667, 0.4419], ["Ga", 0.3333, 0.5, 0.4419], ["Ga", 0.5, 0.8333, 0.4419], ["Ga", 0.5, 0.3333, 0.4419], ["Ga", 0.6667, 0.6667, 0.4419], ["Ga", 0.8333, 1.0, 0.4419], ["Ga", 0.6667, 0.1667, 0.4419], ["Ga", 0.8333, 0.5, 0.4419], ["Ga", 0.0, 0.8333, 0.4419], ["Ga", 1.0, 0.3333, 0.4419], ["N", 0.0, 0.5, 0.428], ["N", 0.1667, 0.8333, 0.428], ["N", 0.0, 0.0, 0.428], ["N", 0.1667, 0.3333, 0.428], ["N", 0.3333, 0.6667, 0.428], ["N", 0.3333, 0.1667, 0.428], ["N", 0.5, 0.5, 0.428], ["N", 0.6667, 0.8333, 0.428], ["N", 0.5, 0.0, 0.428], ["N", 0.6667, 0.3333, 0.428], ["N", 0.8333, 0.6667, 0.428], ["N", 0.8333, 0.1667, 0.428], ["Ga", 0.0, 0.5, 0.3853], ["Ga", 0.1667, 0.8333, 0.3853], ["Ga", 0.0, 0.0, 0.3853], ["Ga", 0.1667, 0.3333, 0.3853], ["Ga", 0.3333, 0.6667, 0.3853], ["Ga", 0.3333, 0.1667, 0.3853], ["Ga", 0.5, 0.5, 0.3853], ["Ga", 0.6667, 0.8333, 0.3853], ["Ga", 0.5, 0.0, 0.3853], ["Ga", 0.6667, 0.3333, 0.3853], ["Ga", 0.8333, 0.6667, 0.3853], ["Ga", 0.8333, 0.1667, 0.3853], ["N", 0.1667, 0.6667, 0.3713], ["N", 0.3333, 1.0, 0.3713], ["N", 0.1667, 0.1667, 0.3713], ["N", 0.3333, 0.5, 0.3713], ["N", 0.5, 0.8333, 0.3713], ["N", 0.5, 0.3333, 0.3713], ["N", 0.6667, 0.6667, 0.3713], ["N", 0.8333, 1.0, 0.3713], ["N", 0.6667, 0.1667, 0.3713], ["N", 0.8333, 0.5, 0.3713], ["N", 0.0, 0.8333, 0.3713], ["N", 1.0, 0.3333, 0.3713], ["H", 0.3333, 1.0, 0.3491], ["H", 0.1667, 0.1667, 0.3491], ["H", 0.3333, 0.5, 0.3491], ["H", 0.5, 0.8333, 0.3491], ["H", 0.6667, 0.6667, 0.3491], ["H", 0.6667, 0.1667, 0.3491], ["H", 0.8333, 0.5, 0.3491], ["H", 0.0, 0.8333, 0.3491], ["H", 1.0, 0.3333, 0.3491], ["Ga", 0.9965, 0.4971, 0.9984], ["Ga", 0.1624, 0.8309, 0.9993], ["Ga", 0.9958, 0.9962, 0.0025], ["Ga", 0.1624, 0.3337, 0.0008], ["Ga", 0.3305, 0.6672, 0.0006], ["Ga", 0.3226, 0.1653, 0.9995], ["Ga", 0.497, 0.4971, 0.9998], ["Ga", 0.663, 0.8301, 0.0006], ["Ga", 0.4951, 0.9966, 0.0014], ["Ga", 0.6576, 0.3303, 0.9991], ["Ga", 0.8343, 0.6649, 0.0002], ["Ga", 0.8272, 0.1654, 0.0001], ["N", 0.1634, 0.6649, 0.0138], ["N", 0.3276, 0.9996, 0.0131], ["N", 0.1601, 0.1669, 0.0149], ["N", 0.3313, 0.5007, 0.0136], ["N", 0.4971, 0.8315, 0.0146], ["N", 0.4926, 0.3299, 0.0138], ["N", 0.6657, 0.6626, 0.014], ["N", 0.8279, 0.9982, 0.0142], ["N", 0.6589, 0.1655, 0.0143], ["N", 0.8281, 0.494, 0.0128], ["N", 0.9999, 0.8313, 0.015], ["N", 0.9951, 0.3324, 0.0139], ["Ga", 0.166, 0.6664, 0.0563], ["Ga", 0.3321, 0.0001, 0.0562], ["Ga", 0.1663, 0.1672, 0.057], ["Ga", 0.3333, 0.5003, 0.0565], ["Ga", 0.4998, 0.8331, 0.057], ["Ga", 0.4993, 0.333, 0.0563], ["Ga", 0.6669, 0.6659, 0.0564], ["Ga", 0.8324, 0.0001, 0.0567], ["Ga", 0.6658, 0.1671, 0.0566], ["Ga", 0.8328, 0.4989, 0.0559], ["Ga", 0.0004, 0.8328, 0.057], ["Ga", 0.9993, 0.3336, 0.0563], ["N", 0.0, 0.5, 0.0706], ["N", 0.1667, 0.8333, 0.0706], ["N", 0.0, 0.0, 0.0706], ["N", 0.1667, 0.3333, 0.0706], ["N", 0.3333, 0.6667, 0.0706], ["N", 0.3333, 0.1667, 0.0706], ["N", 0.5, 0.5, 0.0706], ["N", 0.6667, 0.8333, 0.0706], ["N", 0.5, 0.0, 0.0706], ["N", 0.6667, 0.3333, 0.0706], ["N", 0.8333, 0.6667, 0.0706], ["N", 0.8333, 0.1667, 0.0706], ["Ga", 0.0, 0.5, 0.1133], ["Ga", 0.1667, 0.8333, 0.1133], ["Ga", 0.0, 0.0, 0.1133], ["Ga", 0.1667, 0.3333, 0.1133], ["Ga", 0.3333, 0.6667, 0.1133], ["Ga", 0.3333, 0.1667, 0.1133], ["Ga", 0.5, 0.5, 0.1133], ["Ga", 0.6667, 0.8333, 0.1133], ["Ga", 0.5, 0.0, 0.1133], ["Ga", 0.6667, 0.3333, 0.1133], ["Ga", 0.8333, 0.6667, 0.1133], ["Ga", 0.8333, 0.1667, 0.1133], ["N", 0.1667, 0.6667, 0.1272], ["N", 0.3333, 1.0, 0.1272], ["N", 0.1667, 0.1667, 0.1272], ["N", 0.3333, 0.5, 0.1272], ["N", 0.5, 0.8333, 0.1272], ["N", 0.5, 0.3333, 0.1272], ["N", 0.6667, 0.6667, 0.1272], ["N", 0.8333, 1.0, 0.1272], ["N", 0.6667, 0.1667, 0.1272], ["N", 0.8333, 0.5, 0.1272], ["N", 0.0, 0.8333, 0.1272], ["N", 1.0, 0.3333, 0.1272], ["Ga", 0.1667, 0.6667, 0.1699], ["Ga", 0.3333, 1.0, 0.1699], ["Ga", 0.1667, 0.1667, 0.1699], ["Ga", 0.3333, 0.5, 0.1699], ["Ga", 0.5, 0.8333, 0.1699], ["Ga", 0.5, 0.3333, 0.1699], ["Ga", 0.6667, 0.6667, 0.1699], ["Ga", 0.8333, 1.0, 0.1699], ["Ga", 0.6667, 0.1667, 0.1699], ["Ga", 0.8333, 0.5, 0.1699], ["Ga", 0.0, 0.8333, 0.1699], ["Ga", 1.0, 0.3333, 0.1699], ["N", 0.0, 0.5, 0.1839], ["N", 0.1667, 0.8333, 0.1839], ["N", 0.0, 0.0, 0.1839], ["N", 0.1667, 0.3333, 0.1839], ["N", 0.3333, 0.6667, 0.1839], ["N", 0.3333, 0.1667, 0.1839], ["N", 0.5, 0.5, 0.1839], ["N", 0.6667, 0.8333, 0.1839], ["N", 0.5, 0.0, 0.1839], ["N", 0.6667, 0.3333, 0.1839], ["N", 0.8333, 0.6667, 0.1839], ["N", 0.8333, 0.1667, 0.1839], ["Ga", 0.0, 0.5, 0.2265], ["Ga", 0.1667, 0.8333, 0.2265], ["Ga", 0.0, 0.0, 0.2265], ["Ga", 0.1667, 0.3333, 0.2265], ["Ga", 0.3333, 0.6667, 0.2265], ["Ga", 0.3333, 0.1667, 0.2265], ["Ga", 0.5, 0.5, 0.2265], ["Ga", 0.6667, 0.8333, 0.2265], ["Ga", 0.5, 0.0, 0.2265], ["Ga", 0.6667, 0.3333, 0.2265], ["Ga", 0.8333, 0.6667, 0.2265], ["Ga", 0.8333, 0.1667, 0.2265], ["N", 0.1667, 0.6667, 0.2405], ["N", 0.3333, 1.0, 0.2405], ["N", 0.1667, 0.1667, 0.2405], ["N", 0.3333, 0.5, 0.2405], ["N", 0.5, 0.8333, 0.2405], ["N", 0.5, 0.3333, 0.2405], ["N", 0.6667, 0.6667, 0.2405], ["N", 0.8333, 1.0, 0.2405], ["N", 0.6667, 0.1667, 0.2405], ["N", 0.8333, 0.5, 0.2405], ["N", 0.0, 0.8333, 0.2405], ["N", 1.0, 0.3333, 0.2405], ["H", 0.3333, 1.0, 0.2627], ["H", 0.1667, 0.1667, 0.2627], ["H", 0.3333, 0.5, 0.2627], ["H", 0.5, 0.8333, 0.2627], ["H", 0.6667, 0.6667, 0.2627], ["H", 0.6667, 0.1667, 0.2627], ["H", 0.8333, 0.5, 0.2627], ["H", 0.0, 0.8333, 0.2627], ["H", 1.0, 0.3333, 0.2627], ["O", 0.4353, 0.7197, 0.8204], ["Al", 0.4969, 0.6453, 0.9424], ["Hf", 0.2692, 0.7734, 0.677], ["O", 0.3809, 0.6339, 0.7608], ["Al", 0.1882, 0.7524, 0.8822], ["O", 0.3704, 0.472, 0.8518], ["O", 0.8865, 0.0954, 0.7539], ["O", 0.6068, 0.6537, 0.7226], ["O", 0.9897, 0.9788, 0.649], ["O", 0.9769, 0.4573, 0.6503], ["O", 0.8835, 0.1237, 0.8601], ["O", 0.647, 0.1998, 0.8073], ["O", 0.4826, 0.489, 0.9591], ["Al", 0.1584, 0.0198, 0.8479], ["Al", 0.4247, 0.5541, 0.7313], ["O", 0.9729, 0.9024, 0.8516], ["Al", 0.8794, 0.0242, 0.6693], ["O", 0.245, 0.4514, 0.8031], ["Hf", 0.1601, 0.4878, 0.9297], ["Hf", 0.7699, 0.1023, 0.7876], ["N", 0.1673, 0.2067, 0.8442], ["Hf", 0.8328, 0.8286, 0.9348], ["N", 0.9077, 0.0107, 0.912], ["O", 0.8761, 0.6865, 0.9611], ["O", 0.6529, 0.3705, 0.7009], ["O", 0.3865, 0.2522, 0.6937], ["O", 0.4722, 0.1535, 0.9136], ["Al", 0.2945, 0.3337, 0.818], ["O", 0.2112, 0.9589, 0.8165], ["N", 0.4261, 0.2946, 0.8055], ["Al", 0.3829, 0.0302, 0.8843], ["Al", 0.025, 0.2568, 0.8393], ["Al", 0.2746, 0.5615, 0.8369], ["O", 0.6392, 0.6815, 0.917], ["O", 0.7029, 0.8805, 0.6522], ["Hf", 0.5859, 0.8984, 0.6861], ["N", 0.4671, 0.9504, 0.6565], ["O", 0.9372, 0.2341, 0.8068], ["O", 0.5849, 0.9222, 0.7607], ["Al", 0.9243, 0.7423, 0.8709], ["Al", 0.3235, 0.4917, 0.6664], ["O", 0.7263, 0.1551, 0.9028], ["Al", 0.0136, 0.8468, 0.6661], ["O", 0.0385, 0.3005, 0.9102], ["O", 0.6682, 0.423, 0.7638], ["O", 0.4918, 0.4066, 0.8924], ["Al", 0.2103, 0.5521, 0.777], ["Hf", 0.8194, 0.1697, 0.721], ["Al", 0.5268, 0.3656, 0.6692], ["O", 0.174, 0.8132, 0.9584], ["O", 0.8835, 0.5913, 0.7257], ["O", 0.3649, 0.1562, 0.8591], ["O", 0.4108, 0.7881, 0.7093], ["Hf", 0.4238, 0.9433, 0.7423], ["N", 0.6053, 0.0756, 0.7075], ["O", 0.4627, 0.9923, 0.8521], ["O", 0.3126, 0.4934, 0.7028], ["Hf", 0.447, 0.3057, 0.9328], ["Hf", 0.6364, 0.1495, 0.9386], ["O", 0.1661, 0.851, 0.6512], ["O", 0.9852, 0.8825, 0.7006], ["Al", 0.46, 0.8322, 0.8517], ["O", 0.9907, 0.9859, 0.9626], ["O", 0.1945, 0.7948, 0.7542], ["O", 0.253, 0.2243, 0.9078], ["O", 0.4675, 0.4754, 0.6524], ["Hf", 0.8612, 0.5002, 0.6813], ["O", 0.7954, 0.167, 0.9616], ["Al", 0.5196, 0.4251, 0.7789], ["Hf", 0.5492, 0.6051, 0.8793], ["Hf", 0.4426, 0.1203, 0.8179], ["Al", 0.0637, 0.6367, 0.7345], ["O", 0.692, 0.4183, 0.6497], ["O", 0.2902, 0.1808, 0.9602], ["O", 0.4575, 0.1583, 0.7395], ["O", 0.8987, 0.3472, 0.6969], ["O", 0.8703, 0.1629, 0.6495], ["O", 0.6504, 0.7967, 0.9612], ["Hf", 0.7528, 0.6482, 0.7455], ["Hf", 0.5659, 0.7671, 0.7868], ["O", 0.2904, 0.6966, 0.8622], ["Hf", 0.4576, 0.101, 0.6842], ["O", 0.3462, 0.6823, 0.9585], ["O", 0.0887, 0.6431, 0.6958], ["O", 0.6161, 0.6122, 0.782], ["O", 0.173, 0.6582, 0.8058], ["Al", 0.3335, 0.834, 0.9431], ["O", 0.3331, 0.6506, 0.6525], ["O", 0.1495, 0.3397, 0.9603], ["O", 0.8877, 0.6762, 0.6544], ["O", 0.4491, 0.2002, 0.6462], ["O", 0.1641, 0.3604, 0.6511], ["O", 0.6151, 0.308, 0.9583], ["O", 0.9381, 0.744, 0.91], ["O", 0.4814, 0.9765, 0.9604], ["Al", 0.3238, 0.2906, 0.8723], ["O", 0.1954, 0.9194, 0.8766], ["O", 0.1171, 0.6371, 0.9129], ["O", 0.0212, 0.6625, 0.8588], ["O", 0.0858, 0.4436, 0.8457], ["O", 0.3041, 0.9421, 0.7037], ["O", 0.361, 0.562, 0.9138], ["O", 0.0176, 0.5211, 0.9583], ["Al", 0.0195, 0.5517, 0.8304], ["O", 0.0801, 0.5091, 0.7524], ["Hf", 0.7923, 0.9134, 0.8514], ["Al", 0.8777, 0.15, 0.898], ["Al", 0.7629, 0.3575, 0.7873], ["Hf", 0.0914, 0.1575, 0.9351], ["O", 0.175, 0.1153, 0.7424], ["Al", 0.22, 0.8356, 0.7927], ["Hf", 0.9825, 0.004, 0.7315], ["O", 0.8758, 0.491, 0.8088], ["O", 0.5917, 0.8132, 0.8691], ["O", 0.3553, 0.8739, 0.906], ["O", 0.7785, 0.9656, 0.7034], ["O", 0.4148, 0.3978, 0.7474], ["O", 0.3988, 0.9645, 0.7864], ["Al", 0.3403, 0.2289, 0.7307], ["Al", 0.0118, 0.674, 0.9399], ["N", 0.7238, 0.92, 0.8118], ["Al", 0.9996, 0.3148, 0.6695], ["Al", 0.6394, 0.2888, 0.7355], ["O", 0.8802, 0.8342, 0.7574], ["N", 0.7625, 0.2521, 0.7553], ["O", 0.9945, 0.1752, 0.6952], ["O", 0.7428, 0.6881, 0.8626]]}, "definitions": "The barrier for holes is the channel's valence edge less the insulator's, and that for electrons is the insulator's conduction edge less the channel's. By our own rule, the glass's valence edge passes over one filled level for every 20 anions, which in oxides usually puts it 0.2 to 0.7 eV under the highest, and with nitrogen can put it further. Its conduction edge passes over up to as many empty levels that are spread over fewer than ten atoms.", "run_times": ["r²SCAN and HSE06 on the channel's crystal (4 atoms): 11 s on 16 vCPUs (Intel Xeon).", "melt, quench and vibrations of the glass with PET-MAD, 6 runs (118 atoms): 2,426 to 2,753 s each on 4 vCPUs (AMD EPYC).", "r²SCAN relaxation of the glass in the DFT code, 6 runs (118 atoms): 127 to 663 s each on 16 vCPUs (AMD EPYC, Intel Xeon).", "levels of the glass in the DFT code, once with HSE06 and twice with dielectric-dependent PBE0, 6 runs (118 atoms): 351 to 636 s each on 16 vCPUs (AMD EPYC, Intel Xeon).", "melt and quench of the insulator on the channel with PET-MAD, 10 runs (295 atoms): 734 to 1,758 s each on 16 vCPUs (AMD EPYC, Intel Xeon).", "r²SCAN relaxation of the stack in the DFT code, 10 runs (385 atoms): 354 to 720 s each on 16 vCPUs (AMD EPYC, Intel Xeon)."]}